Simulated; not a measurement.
{"formula": "SrIn2Se4", "space_group": "Fddd", "property": "relaxed structure and formation energy", "method": {"name": "r²SCAN+rVV10", "program": "dft", "known_error": "On compounds with a large volume per atom in our tests, it missed measured formation enthalpies by 0.06 eV per atom and volumes by 1.7% on average. Its competing phases and elements may have used any of our builds. Put on one zero, their energies agreed within 0.13 meV per atom in nine of ten, but about one magnetic run in fifty ended in another state."}, "notes": ["A learned potential took the relaxation's first steps, and DFT finished it. No distortion of lower symmetry was looked for, except any that an order of spins or orbitals brings, so the crystal may be unstable against one.", "The hull is built from a list of measured and predicted phases of these elements, in the same method. Most of those were relaxed by a learned potential and then loosely by DFT, which in a few left the potential's cell as it was.", "A label such as Sr1 counts that element's sites, in the structure's order.", "The formation energy is relative to fcc Sr (ferromagnetic in r²SCAN+rVV10, unlike the real metal; the moments lower that metal by about 8 meV per Sr atom), fcc In and trigonal Se.", "The gap in r²SCAN+rVV10 is typically 20 to 30% too narrow, by our tests."], "values": {"formation_energy_eV_per_atom": -1.206, "energy_above_hull_meV_per_atom": 0, "cohesive_energy_eV_per_atom": 3.78, "band_gap_eV": 2.14, "gap_is_direct": true, "least_direct_gap_eV": 2.14, "density_g_per_cm3": 5.16, "volume_Å3_per_atom": 29.13, "magnetic_order": "none", "dimensions_of_bonding": 3, "is_polar": false, "nearest_neighbours_Å": {"In–Se": 2.55, "Sr–Se": 3.21}, "neighbours": {"Sr1, Sr2 and Sr3": "8 Se at 3.21 to 3.34 Å", "In1 and In2": "4 Se at 2.55 to 2.63 Å [InSe₄, with angles of 98 to 125°]", "Se1, Se2 and Se3": "2 In at 2.55 to 2.63 Å (81 to 104° apart) and 2 Sr at 3.21 to 3.34 Å", "Se4": "2 In at 2.55 and 2.63 Å (106° apart) and 2 Sr at 3.23 Å"}, "shortest_distances_of_other_pairs_Å": {"In–In": 3.38}, "lowest_mixture_of_other_formulas": [{"formula": "In2Se3", "space_group": "I4_1/amd", "share_of_atoms": 0.714, "formation_energy_eV_per_atom": -0.674, "structure_is_by_analogy": true}, {"formula": "SrSe", "space_group": "Fm-3m", "share_of_atoms": 0.286, "formation_energy_eV_per_atom": -2.388, "structure_is_from": "the Materials Project"}], "energy_above_that_mixture_meV_per_atom": -42}, "structure": {"origin_choice": 2, "cell": {"a": 13.551, "b": 21.907, "c": 21.977}, "sites": [["Sr", "8a", 0.125, 0.125, 0.125], ["Sr", "8b", 0.125, 0.125, 0.625], ["Sr", "16f", 0.125, 0.3722, 0.125], ["In", "32h", 0.0883, 0.0001, 0.9458], ["In", "32h", 0.1248, 0.2506, 0.4888], ["Se", "32h", 0.0014, 0.0901, 0.4999], ["Se", "32h", 0.0012, 0.3409, 0.2498], ["Se", "32h", 0.0094, 0.0014, 0.1577], ["Se", "32h", 0.0178, 0.2514, 0.5889]], "relaxed_in": "r²SCAN+rVV10", "before_relaxation": {"source": "a calculated one from the Materials Project", "space_group": "Fddd", "origin_choice": 2, "cell": {"a": 13.614, "b": 22.162, "c": 22.201}, "sites": [["Sr", "8a", 0.125, 0.125, 0.125], ["Sr", "8b", 0.125, 0.125, 0.625], ["Sr", "16f", 0.125, 0.3723, 0.125], ["In", "32h", 0.088, 0.0002, 0.9455], ["In", "32h", 0.1247, 0.2505, 0.4886], ["Se", "32h", 0.0014, 0.089, 0.5], ["Se", "32h", 0.0012, 0.3397, 0.2499], ["Se", "32h", 0.0082, 0.0014, 0.1574], ["Se", "32h", 0.0179, 0.2514, 0.5877]]}}, "notes_on_the_results": {"notes": ["Through its 8 Se, each Sr shares edges with 2 Sr and 4 In, and corners with 4 Sr and 8 In. Through its 4 Se, each In shares edges with 2 Sr and 1 In, and corners with 4 Sr and 2 In (In–Se–In 104 to 106°).", "Another structure of this formula, one built by analogy with a form of SrGa₂Se₄, in space group Cccm, lies 9 meV per atom above the crystal.", "The relaxed crystal is itself among the listed phases, one from the Materials Project, and the Materials Project or the COD lists a sample in its space group.", "No moments survive from a start with parallel spins.", "The band gap is direct, at Γ."]}, "run_times": {"relaxation_and_ground_state": ["The learned potential PET-MAD, first guess at the structure, which DFT may not use (56 atoms): 10 s on 4 vCPUs (Intel Xeon).", "r²SCAN+rVV10 single point (56 atoms, 9 k-points, spin-polarised): 3.5 min on 4 vCPUs (Intel Xeon Platinum 8259CL).", "r²SCAN+rVV10 single point (56 atoms, 3×3×3 k-mesh): 33 s on 16 vCPUs (Intel Xeon).", "r²SCAN+rVV10 relaxation (56 atoms, 9 k-points, 5 steps): 25 s on 16 vCPUs (AMD EPYC).", "r²SCAN+rVV10 single point with band energies (56 atoms, 2×2×2 k-mesh, bands at 12 k-points): 2.0 min on 4 vCPUs (Intel Xeon 6975P-C).", "r²SCAN+rVV10 single point with band energies (56 atoms, 2×2×2 k-mesh, bands at 14 k-points): 49 s on 16 vCPUs (Intel Xeon 6975P-C).", "Together these used 51 vCPU-minutes."]}}